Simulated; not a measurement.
{"formula": "BaLaAgS3", "space_group": "Pnma", "property": "effective masses", "method": {"name": "r²SCAN+rVV10 without spin–orbit coupling or phonons, as the bare bands' conductivity masses, averaged over each edge's carriers at 300 K", "program": "The DFT code and BoltzTraP2 26.3.1", "known_error": "In our tests against HSE06 with spin–orbit coupling, r²SCAN's mean masses were 8% off for the electrons of 12 semiconductors and 13% off for the holes of nine, which were mostly too light."}, "notes": ["A carrier's mass is the harmonic mean over directions.", "The distance to the next band is the least at one k-point, among the states within 0.1 eV of the edge.", "The remaining notes are on the crystal's structure and ground state.", "r²SCAN+rVV10 puts Cu's and Ag's filled d levels too high, so such a compound's gap is typically 0.6 to 1.1 eV too narrow, and can close."], "caution": "The crystal's structure or ground state is in some doubt; see the notes after the results.", "values": {"electron_mass_mₑ": 1.1, "electron_masses_by_direction_mₑ": {"along b": 0.64, "along a": 1.3, "along c": 2.5}, "electron_density_of_states_mass_mₑ": 1.7, "effective_density_of_conduction_states_at_300_K_per_cm3": 5.5e+19, "conduction_bottom_at": "Γ", "distance_to_the_next_conduction_band_eV": 0.0, "hole_mass_mₑ": 1.2, "hole_masses_by_direction_mₑ": {"along c": 0.76, "along b": 1.4, "along a": 2.0}, "hole_density_of_states_mass_mₑ": 1.1, "effective_density_of_valence_states_at_300_K_per_cm3": 2.9e+19, "valence_top_at": "Γ", "distance_to_the_next_valence_band_eV": 0.08}, "structure": {"cell": {"a": 11.448, "b": 4.367, "c": 11.967}, "sites": [["Ag", "4c", 0.2522, 0.25, 0.2163], ["Ba", "4c", 0.1837, 0.25, 0.4993], ["La", "4c", 0.0095, 0.25, 0.8176], ["S", "4c", 0.1017, 0.25, 0.0586], ["S", "4c", 0.2766, 0.25, 0.8127], ["S", "4c", 0.4598, 0.25, 0.149]], "relaxed_in": "r²SCAN+rVV10", "starting_structure": "a calculated one from the Open Quantum Materials Database"}, "ground_state": {"method": "r²SCAN+rVV10", "program": "dft", "energy_above_hull_meV_per_atom": 13, "magnetic_order": "none"}, "notes_on_the_results": {"notes": ["The remaining notes are on the crystal's structure and ground state.", "The crystal lies 13 meV per atom above another structure of this formula, one from OQMD in space group Pnma too but with its atoms arranged differently."]}, "run_times": {"this_property": ["r²SCAN+rVV10 single point with band energies, 6 runs (24 atoms, 20 k-points): from 21 s (bands at 24 k-points) to 1.9 min (bands at 320 k-points) on 16 vCPUs (Intel Xeon), summing to 5.7 min.", "r²SCAN+rVV10 single point with band energies (24 atoms, 20 k-points, bands at 1 k-point): 22 s on 4 vCPUs (Intel Xeon).", "BoltzTraP2, band interpolation and Boltzmann transport (24 atoms, 12 bands, 431 irreducible k-points): 9 s on 4 vCPUs (Intel Xeon).", "Together these used 93 vCPU-minutes."]}}